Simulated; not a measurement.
{"formula": "NiIn2", "space_group": "Fddd", "property": "orbital make-up of the electronic states", "method": {"name": "r²SCAN, with Löwdin's projections of the states", "program": "our DFT code", "known_error": "In our tests on 61 crystals, our DFT code and VASP agreed within 0.05 eV on a centre and 1 point on a share nine times in ten, but another choice of orbitals often changes a share by 10 to 60% of itself, and typically moves a centre by 0.1 eV, or by 0.3 for an early metal's d and 0.7 for a metal's p."}, "notes": ["Our DFT code projects the states on free atoms' orbitals, made orthogonal by Löwdin's method, and our own script averages over energy, so counts and shares are approximate.", "A shell's centre is the mean energy of the middle 80% of its filled states, over all its element's atoms, and its marks are the means around their 10% and 90% points. Its count includes its share of the bonds, so a formally empty shell has one too.", "Energies are from the Fermi level, and states are counted down to −12 eV, or −17 for In 5s and In 5p. A shell may have gaps between its marks, so its centre is a mean and needn't be a level. Weight in a distant band can pull a mark far out, and the centre too.", "Densities of states are of both spins, and are converged to about 5%, except beside narrow peaks and in dips. Those at the Fermi level are averaged over about 0.1 eV, so beside a steep edge they take in its tail.", "The rest of the states lies in shells that aren't named, such as most elements' outer s, or in no orbital, as between the atoms. Most metals' empty p shells aren't projected on, so their neighbours' counts and shares take in part of that weight.", "These states are calculated without spin–orbit coupling, which would split In 5p."], "structure": {"origin_choice": 2, "cell": {"a": 5.269, "b": 9.499, "c": 17.516}, "sites": [["Ni", "16g", 0.125, 0.125, 0.253], ["In", "16f", 0.125, 0.2844, 0.125], ["In", "16g", 0.125, 0.125, 0.5386]], "relaxed_in": "r²SCAN", "starting_structure": "a calculated one from the Alexandria database"}, "values": {"filled_shells": {"Ni 3d": {"electrons_per_atom": 8.9, "centre_eV": -1.89, "lower_mark_eV": -3.0, "upper_mark_eV": -1.0}, "In 5s": {"electrons_per_atom": 1.2, "centre_eV": -5.5, "lower_mark_eV": -9.3, "upper_mark_eV": -1.7}, "In 5p": {"electrons_per_atom": 2.1, "centre_eV": -3.85, "lower_mark_eV": -8.3, "upper_mark_eV": -0.8}}, "states_at_the_fermi_level_per_eV_per_atom": 0.36, "mean_states_per_eV_per_atom_in_ranges_from_the_fermi_level": {"−1.5 to 0 eV": 0.86, "−0.3 to 0 eV": 0.45, "0 to 0.3 eV": 0.37, "0 to 1.5 eV": 0.35}, "shares_at_the_fermi_level_percent": {"In 5p": 43, "Ni 3d": 39, "In 5s": 14, "the rest": 5}, "states_at_the_fermi_level_per_eV_per_atom_of_its_element": {"Ni 3d": 0.42, "In 5s": 0.074, "In 5p": 0.23}}, "ground_state": {"method": "r²SCAN", "program": "our DFT code", "energy_above_hull_meV_per_atom": 35, "magnetic_order": "none"}, "notes_on_the_results": {"notes": ["Within 1.5 eV of the Fermi level the density of states, per eV and atom and averaged over about 0.1 eV, is highest (2.18) at −1.25 eV. It stays above half of that from −1.48 to −1.07 eV. Within 1.5 eV of the Fermi level it is lowest (0.27) at +1.30 eV.", "The remaining notes are on the crystal's structure and ground state.", "Another structure of this formula, one built by analogy with a form of PtIn₂, in space group Fm-3m, lies 24 meV per atom below the crystal."]}, "run_times": {"this_property": ["Our DFT code, r²SCAN single point with density of states (12 atoms, 8×8×8 k-mesh, 15×15×15 k-mesh for the density of states): 99 s on 16 vCPUs (Intel Xeon)."]}}